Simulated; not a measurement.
{"formula": "YPd2Sb2", "space_group": "P4/nmm", "property": "relaxed structure and formation energy", "method": {"name": "r²SCAN", "program": "dft", "known_error": "On compounds other than oxides and halides in our tests, it missed measured formation enthalpies by 0.06 eV per atom and volumes by 1.6% on average. Its competing phases and elements may have used any of our builds. Put on one zero, their energies agreed within 0.13 meV per atom in nine of ten, but about one magnetic run in fifty ended in another state."}, "notes": ["The values with spin–orbit coupling rest on a further run, with no atom moved. All the others leave it out.", "The hull is built from a list of measured and predicted phases of these elements, in the same method. Most of those were relaxed by a learned potential and then loosely by DFT, which in a few left the potential's cell as it was.", "In our tests the cohesive energies of 22 transition metals missed by 0.4 eV per atom on average, and a compound carries its elements' errors in proportion.", "The states at the Fermi level are averaged over about 0.1 eV.", "A label such as Pd1 counts that element's sites, in the structure's order.", "The formation energy is relative to hcp Y (ferromagnetic in r²SCAN, unlike the real metal; the moments lower that metal by about 40 meV per Y atom), fcc Pd (ferromagnetic in r²SCAN, unlike the real metal; the moments lower that metal by about 10 meV per Pd atom) and rhombohedral Sb.", "Our list of phases has no other structure of this formula, so none was compared."], "values": {"formation_energy_eV_per_atom": -0.766, "energy_above_hull_meV_per_atom": 153, "cohesive_energy_eV_per_atom": 4.25, "band_gap_eV": 0.0, "states_at_fermi_level_per_eV_per_atom": 0.56, "unenhanced_sommerfeld_coefficient_mJ_per_K2_per_mol_of_atoms": 1.32, "density_g_per_cm3": 8.21, "volume_Å3_per_atom": 22.07, "magnetic_order": "none", "formation_energy_with_spin_orbit_eV_per_atom": -0.76, "band_gap_with_spin_orbit_eV": 0.0, "states_at_fermi_level_with_spin_orbit_per_eV_per_atom": 0.56, "dimensions_of_bonding": 3, "is_polar": false, "nearest_neighbours_Å": {"Pd–Sb": 2.56, "Y–Sb": 3.27}, "neighbours": {"Y": "9 Sb (4 at 3.27, 4 at 3.87 and 1 at 3.97 Å) and 8 Pd (4 at 3.31 and 4 at 3.51 Å)", "Pd1": "4 Sb at 2.68 Å, 4 Pd at 3.13 Å and 4 Y at 3.31 Å", "Pd2": "5 Sb (1 at 2.56 and 4 at 2.71 Å) and 4 Y at 3.51 Å", "Sb1": "4 Pd at 2.71 Å, 4 Sb at 3.13 Å and 4 Y at 3.87 Å", "Sb2": "5 Pd (1 at 2.56 and 4 at 2.68 Å) and 4 Y at 3.27 Å"}, "lowest_mixture_of_other_formulas": [{"formula": "YPdSb", "space_group": "F-43m", "share_of_atoms": 0.6, "formation_energy_eV_per_atom": -1.244, "structure_is_from": "the Materials Project"}, {"formula": "PdSb", "space_group": "P6_3/mmc", "share_of_atoms": 0.4, "formation_energy_eV_per_atom": -0.429, "structure_is_from": "the Materials Project"}], "energy_above_that_mixture_meV_per_atom": 153}, "structure": {"origin_choice": 2, "cell": {"a": 4.42, "c": 11.294}, "sites": [["Y", "2c", 0.25, 0.25, 0.2184], ["Pd", "2a", 0.75, 0.25, 0], ["Pd", "2c", 0.25, 0.25, 0.6395], ["Sb", "2b", 0.75, 0.25, 0.5], ["Sb", "2c", 0.25, 0.25, 0.8665]], "relaxed_in": "r²SCAN", "before_relaxation": {"source": "a calculated one from the Open Quantum Materials Database", "space_group": "P4/nmm", "origin_choice": 2, "cell": {"a": 4.536, "c": 10.88}, "sites": [["Y", "2c", 0.25, 0.25, 0.2272], ["Pd", "2a", 0.75, 0.25, 0], ["Pd", "2c", 0.25, 0.25, 0.636], ["Sb", "2b", 0.75, 0.25, 0.5], ["Sb", "2c", 0.25, 0.25, 0.8701]]}}, "notes_on_the_results": {"notes": ["DFT reaches this structure both by itself and after a learned potential has taken the relaxation's first steps. No distortion of lower symmetry was looked for, except any that an order of spins or orbitals brings, so the crystal may be unstable against one.", "The relaxed crystal is itself among the listed phases, one built by analogy with a form of LaPd₂Sb₂.", "No lower state came from starting with parallel or opposed spins."]}, "run_times": {"relaxation_and_ground_state": ["The learned potential PET-MAD, first guess at the structure, which DFT may not use (10 atoms): 10 s on 4 vCPUs (Intel Xeon).", "r²SCAN single point, 10 runs: from 13 s (10 atoms, 50 k-points, spin-polarised) to 62 s (20 atoms, 72 k-points, spin-polarised, light settings) on 4 vCPUs (Intel Xeon), summing to 4.2 min.", "r²SCAN single point, 2 runs (20 atoms, 72 k-points, spin-polarised, light settings): 22 to 27 s each on 16 vCPUs (Intel Xeon).", "r²SCAN relaxation (10 atoms, 196 k-points, 5 steps): 13 s on 16 vCPUs (Intel Xeon).", "r²SCAN relaxation (10 atoms, 72 k-points, 6 steps): 18 s on 4 vCPUs (Intel Xeon).", "r²SCAN single point with band energies (10 atoms, 196 k-points, bands at 121 k-points): 11 s on 16 vCPUs (Intel Xeon).", "r²SCAN single point with density of states (10 atoms, 147 k-points, 1,176-point k-mesh for the density of states): 10 s on 16 vCPUs (Intel Xeon).", "r²SCAN+SOC single point with density of states (10 atoms, 147 k-points, 1,176-point k-mesh for the density of states): 37 s on 16 vCPUs (Intel Xeon).", "Together these used 51 vCPU-minutes."]}}